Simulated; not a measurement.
{"formula": "LaMgON", "space_group": "Pca2_1", "property": "piezoelectric response", "method": {"name": "r²SCAN, from the Berry phases and stresses of strained cells, the Born charges and the vibrations at Γ, at 0 K", "program": "dft", "known_error": "In our tests of r²SCAN on three crystals like wurtzite, d₃₃ was 2 to 20% from the measured one, and a soft crystal's coefficients, or those whose electrons' and atoms' parts largely cancel, can be much further off."}, "notes": ["The coefficients are the independent ones of one domain, in Voigt's notation, with x along a and y in the plane of a and b. e is for a held strain, and d for a free crystal. Both change sign in the inverted crystal.", "The remaining notes are on the crystal's structure and ground state.", "The gap in r²SCAN is typically 20 to 30% too narrow, by our tests."], "structure": {"cell": {"a": 5.748, "b": 8.114, "c": 5.39}, "sites": [["La", "4a", 0.0286, 0.1527, 0], ["Mg", "4a", 0.0659, 0.6023, 0.0156], ["O", "4a", 0.1163, 0.5799, 0.3775], ["N", "4a", 0.0457, 0.1484, 0.473]], "relaxed_in": "r²SCAN", "starting_structure": "a calculated one from the Open Quantum Materials Database"}, "values": {"largest_longitudinal_e_C_per_m2": 2.18, "largest_longitudinal_d_pC_per_N": 25.0, "largest_shear_d_pC_per_N": 31.6, "size_of_hydrostatic_d_pC_per_N": 1.3, "largest_longitudinal_g_mV_m_per_N": 73.8, "largest_thickness_coupling_k2_percent": 9.4, "largest_shear_thickness_coupling_k2_percent": 16.6, "largest_clamped_film_e31f_C_per_m2": 2.07, "largest_harvesting_figure_GPa": 14.7, "e_C_per_m2": {"e15": -0.33, "e24": -0.43, "e31": -0.82, "e32": -0.85, "e33": 2.18}, "d_pC_per_N": {"d15": -6.5, "d24": -8.1, "d31": -12.5, "d32": -13.8, "d33": 25.0}, "elastic_constants_GPa": {"C11": 105, "C12": 86.2, "C13": 67.0, "C22": 160, "C23": 97.4, "C33": 174, "C44": 53.6, "C55": 50.4, "C66": 53.9}}, "ground_state": {"method": "r²SCAN", "program": "dft", "energy_above_hull_meV_per_atom": 87, "magnetic_order": "none"}, "notes_on_the_results": {"notes": ["The longitudinal e is largest in size along c, at +2.18 C/m². Of that, −0.35 comes from the electrons with the atoms held, and +2.53 from the atoms' shifts.", "A plate's most nearly longitudinal thickness vibration has a coupling k² of up to 9.4%, with the plate's normal along c. Along it, the static permittivity with the cell held is 29.7, and the stiffness against stretching is 174 GPa. A shear thickness vibration's k² is up to 16.6%, with the normal along (x, y, z) = (0.00, 0.61, 0.79). Its motion is along (x, y, z) = (0.00, 0.80, −0.60), with an e of 1.21 C/m² in size and a stiffness at zero field of 36.1 GPa. The static permittivity along that normal is 23.3.", "In a film that its substrate holds in the plane, the transverse coefficient e₃₁,f, which is the charge on its faces for a stretch in the plane, is up to 2.07 C/m² in size, with the film's normal along c. With that normal, e₃₁,f is −2.07 C/m² for a stretch along (x, y, z) = (0.00, 1.00, 0.00), against −1.66 for one across that. Of the −2.07, +0.42 comes from the electrons with the atoms held, and −2.49 from the atoms' shifts, to which the vibration at 141 cm⁻¹ (41% La, 29% Mg and 21% O, by kinetic energy) gives −1.79. The harvesting figure e₃₁,f²/ε is up to 14.7 GPa, with the normal along c, where the film's relative permittivity is 32.8.", "In size, the largest longitudinal d is 25.0 pC/N, along c. The largest voltage coefficient g of a plate with electrodes on its faces, which is d over the free crystal's permittivity, both along its normal, is 73.8 mV m/N, along c. The largest shear coefficient of any cut is 31.6 pC/N in size, with the field along (x, y, z) = (0.00, 0.55, 0.83), and the shear in a plane that contains the field. The hydrostatic coefficient, which is the polarisation that an equal pressure on all sides gives, is 1.3 pC/N in size. For a field along the polar axis, in whichever sense gives the larger result, the least of the three principal strain coefficients is −13.8 pC/N."]}, "run_times": {"this_property": ["r²SCAN DFPT Γ-point phonons, permittivity and Born charges with their ground state (16 atoms, 72 k-points, further k-points of its own for the field's response): 1.7 min on 16 vCPUs (Intel Xeon).", "r²SCAN single point with Berry-phase polarisation, 4 runs (16 atoms, 144 k-points): 52 s to 2.3 min each on 4 vCPUs (Intel Xeon), summing to 6.5 min.", "r²SCAN single point with Berry-phase polarisation, 3 runs (16 atoms, 144 k-points): 20 to 27 s each on 16 vCPUs (Intel Xeon), summing to 73 s.", "Together these used 73 vCPU-minutes."]}}